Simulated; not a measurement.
{"formula": "Ni2B", "space_group": "I4/mcm", "property": "formation and cohesive energy", "units": {"formation energy": "eV per atom", "cohesive energy": "eV per atom"}, "notes": ["The measured volume is a single paper's, mostly at room temperature, and other papers' can differ from it by 1 or 2%.", "These energies are for 0 K, without zero-point motion, and without spin–orbit coupling unless their method names it.", "The starting structure is a measured one from the Crystallography Open Database, with 6 atoms in the primitive cell.", "A method without structure_from relaxed the crystal itself. Its time sums all of its runs on this crystal, with any search of magnetic orders. A method with structure_from starts from that ground state, whose runs its time leaves out, and so does one with relaxed_again_from, which then relaxes the crystal by its own method. Runs on elements and free atoms, which many crystals share, are mostly left out too. Machines differ, so like runs' times can differ severalfold. K-points are counted before symmetry."], "notes_on_several_methods": [{"methods": ["B3LYP", "HSE06", "HSE06+D3", "HSEsol", "PBE0", "r²SCAN0", "r²SCANh"], "note": "Elemental Ni's magnetic order and energy are in doubt, since its d orbitals have several states. In our tests in HSE06, a ferromagnet of lower symmetry lay 0.05 eV per atom below the cubic one that was compared."}], "calculated": {"learned potentials": [{"method": "MACE-MPA-0 (a learned potential that was trained on PBE), at its own relaxed structure and not DFT's", "program": "UPET 0.3.1; MACE 0.3.16; ASE 3.30", "values": {"formation energy": -0.293}, "vCPU_hours": 0.36, "longest_run": "The learned potentials MACE-MPA-0, PET-MAD, PET-OMat and PET-OMATPES, relaxation in each (14 atoms): 44 s on 4 vCPUs (AMD EPYC)", "time_is_shared_with": ["PET-OMATPES", "PET-OMat"]}, {"method": "PET-OMat (a learned potential that was trained on PBE), at its own relaxed structure and not DFT's", "program": "UPET 0.3.1; MACE 0.3.16; ASE 3.30", "values": {"formation energy": -0.285}, "vCPU_hours": 0.36, "longest_run": "The learned potentials MACE-MPA-0, PET-MAD, PET-OMat and PET-OMATPES, relaxation in each (14 atoms): 44 s on 4 vCPUs (AMD EPYC)", "time_is_shared_with": ["PET-OMATPES", "MACE-MPA-0"]}, {"method": "PET-OMATPES (a learned potential that was trained on r²SCAN), at its own relaxed structure and not DFT's", "program": "UPET 0.3.1; MACE 0.3.16; ASE 3.30", "values": {"formation energy": -0.29}, "vCPU_hours": 0.36, "longest_run": "The learned potentials MACE-MPA-0, PET-MAD, PET-OMat and PET-OMATPES, relaxation in each (14 atoms): 44 s on 4 vCPUs (AMD EPYC)", "time_is_shared_with": ["PET-OMat", "MACE-MPA-0"]}], "the local density approximation": [{"method": "LDA", "program": "our DFT code", "notes": ["Its PAW files were made for PBE, and in tests two programs' LDA formation energies typically differed by 0.01 eV per atom, and by 0.02 in oxides."], "values": {"formation energy": -0.363}, "volume_above_measured_percent": -6.4, "vCPU_hours": 0.066, "longest_run": "Our DFT code, LDA single point with band energies (6 atoms, 864 k-points, bands at 349 k-points): 18 s on 4 vCPUs (AMD EPYC)"}], "GGAs": [{"method": "AM05", "program": "VASP 6.6.1", "values": {"formation energy": -0.372}, "volume_above_measured_percent": -4.0}, {"method": "BLYP", "program": "our DFT code", "values": {"formation energy": -0.157}, "volume_above_measured_percent": 4.4, "vCPU_hours": 0.06, "longest_run": "Our DFT code, BLYP single point with band energies (6 atoms, 768 k-points, bands at 349 k-points): 15 s on 4 vCPUs (AMD EPYC)"}, {"method": "PBE", "program": "VASP 6.6.1", "values": {"formation energy": -0.287}, "volume_above_measured_percent": -0.1}, {"method": "PBE", "program": "our DFT code", "values": {"formation energy": -0.291}, "volume_above_measured_percent": -0.2, "vCPU_hours": 0.12, "longest_run": "Our DFT code, PBE single point with band energies (6 atoms, 768 k-points, bands at 349 k-points): 15 s on 4 vCPUs (AMD EPYC)"}, {"method": "PBEsol", "program": "our DFT code", "values": {"formation energy": -0.353}, "volume_above_measured_percent": -3.7, "vCPU_hours": 0.13, "longest_run": "Our DFT code, PBEsol single point (6 atoms, 9×9×9 k-mesh, spin-polarised, light settings): 15 s on 4 vCPUs (AMD EPYC)"}, {"method": "PBEsol", "program": "VASP 6.6.1", "values": {"formation energy": -0.349}, "volume_above_measured_percent": -3.5}, {"method": "revPBE", "program": "our DFT code", "values": {"formation energy": -0.279}, "volume_above_measured_percent": 1.4, "vCPU_hours": 0.12, "longest_run": "Our DFT code, revPBE single point with band energies (6 atoms, 768 k-points, bands at 349 k-points): 14 s on 4 vCPUs (AMD EPYC)"}, {"method": "RPBE", "program": "our DFT code", "values": {"formation energy": -0.272}, "volume_above_measured_percent": 2.0, "vCPU_hours": 0.14, "longest_run": "Our DFT code, RPBE single point (6 atoms, 576 k-points, spin-polarised, light settings): 15 s on 4 vCPUs (AMD EPYC)"}], "GGAs with dispersion forces": [{"method": "BEEF-vdW", "program": "VASP 6.6.1", "values": {"formation energy": -0.253}, "volume_above_measured_percent": 1.2}, {"method": "optB86b-vdW", "program": "VASP 6.6.1", "values": {"formation energy": -0.293}, "volume_above_measured_percent": -1.6}, {"method": "optB88-vdW", "program": "VASP 6.6.1", "values": {"formation energy": -0.238}, "volume_above_measured_percent": 0.2}, {"method": "PBE+D3", "program": "our DFT code", "values": {"formation energy": -0.326}, "volume_above_measured_percent": -3.2, "vCPU_hours": 0.13, "longest_run": "Our DFT code, PBE+D3 single point with band energies (6 atoms, 864 k-points, bands at 349 k-points): 16 s on 4 vCPUs (AMD EPYC)"}, {"method": "rev-vdW-DF2", "program": "VASP 6.6.1", "values": {"formation energy": -0.285}, "volume_above_measured_percent": -1.4}, {"method": "revPBE+D3", "program": "our DFT code", "values": {"formation energy": -0.351}, "volume_above_measured_percent": -4.6, "vCPU_hours": 0.15, "longest_run": "Our DFT code, revPBE+D3 single point (12 atoms, 360 k-points, spin-polarised, light settings): 16 s on 4 vCPUs (AMD EPYC)"}, {"method": "rVV10", "program": "VASP 6.6.1", "values": {"formation energy": -0.229}, "volume_above_measured_percent": 1.1}, {"method": "vdW-DF-cx", "program": "VASP 6.6.1", "values": {"formation energy": -0.324}, "volume_above_measured_percent": -2.6}, {"method": "vdW-DF2", "program": "VASP 6.6.1", "values": {"formation energy": -0.094}, "volume_above_measured_percent": 6.5}, {"method": "vdW-DF3-opt2", "program": "VASP 6.6.1", "values": {"formation energy": -0.288}, "volume_above_measured_percent": -1.7}, {"method": "BEEF-vdW, with its ensemble's spread", "program": "VASP 6.6.1", "relaxed_again_from": "r²SCAN", "uncertainty_of_the_calculation": {"formation energy": 0.09}, "values": {"formation energy": -0.253}}], "meta-GGAs": [{"method": "LAK", "program": "VASP 6.6.1", "values": {"formation energy": -0.181}, "volume_above_measured_percent": 0.6}, {"method": "MS2", "program": "VASP 6.6.1", "values": {"formation energy": -0.188}, "volume_above_measured_percent": -3.6}, {"method": "revTPSS", "program": "VASP 6.6.1", "notes": ["In our tests this functional took one or more elements, which it isn't run on, to energies that seem too low by over 0.1 eV per atom. A compound could do the same."], "values": {"formation energy": -0.346}, "volume_above_measured_percent": -4.0}, {"method": "r²SCAN", "program": "our DFT code", "values": {"formation energy": -0.288, "cohesive energy": 5.45}, "volume_above_measured_percent": -3.3, "vCPU_hours": 0.16, "longest_run": "Our DFT code, r²SCAN single point with band energies (6 atoms, 864 k-points, bands at 349 k-points): 18 s on 4 vCPUs (AMD EPYC)"}, {"method": "r²SCAN", "program": "VASP 6.6.1", "values": {"formation energy": -0.288, "cohesive energy": 5.43}, "volume_above_measured_percent": -3.3}, {"method": "r²SCAN", "program": "ABINIT 10.8.3", "values": {"formation energy": -0.283}, "volume_above_measured_percent": -2.9}, {"method": "r²SCAN+D3", "program": "our DFT code", "values": {"formation energy": -0.305}, "volume_above_measured_percent": -4.6, "vCPU_hours": 0.18, "longest_run": "Our DFT code, r²SCAN+D3 single point (12 atoms, 360 k-points, spin-polarised, light settings): 22 s on 4 vCPUs (AMD EPYC)"}, {"method": "r²SCAN+D4", "program": "our DFT code", "values": {"formation energy": -0.313}, "volume_above_measured_percent": -4.2, "vCPU_hours": 0.18, "longest_run": "Our DFT code, r²SCAN+D4 single point (12 atoms, 360 k-points, spin-polarised, light settings): 23 s on 4 vCPUs (AMD EPYC)"}, {"method": "r²SCAN+rVV10", "program": "our DFT code", "values": {"formation energy": -0.298, "cohesive energy": 5.67}, "volume_above_measured_percent": -4.0, "vCPU_hours": 0.2, "longest_run": "Our DFT code, r²SCAN+rVV10 single point (6 atoms, 9×9×9 k-mesh, spin-polarised, light settings): 20 s on 4 vCPUs (AMD EPYC)"}, {"method": "r²SCAN-L", "program": "VASP 6.6.1", "notes": ["In our tests this functional took one or more elements, which it isn't run on, to energies that seem too low by over 0.1 eV per atom. A compound could do the same."], "values": {"formation energy": -0.248}, "volume_above_measured_percent": -1.2}], "hybrid functionals": [{"method": "B3LYP", "program": "our DFT code", "values": {"formation energy": -0.131}, "volume_above_measured_percent": 0.3, "vCPU_hours": 1.2, "longest_run": "Our DFT code, B3LYP relaxation (6 atoms, 6×6×6 k-mesh, 8 steps): 83 s on 16 vCPUs (AMD EPYC)"}, {"method": "HSE06", "program": "our DFT code", "values": {"formation energy": -0.206}, "volume_above_measured_percent": -3.6, "vCPU_hours": 1.3, "longest_run": "Our DFT code, HSE06 single point (6 atoms, 6×6×6 k-mesh, spin-polarised): 1.7 min on 16 vCPUs (Intel Xeon)", "notes_on_the_results": {"notes": ["Its formation energy is from fcc Ni (space group Fm-3m, antiferromagnetic in the lowest state that our search found in HSE06, unlike the real metal) and α-rhombohedral B (space group R-3m)."]}}, {"method": "HSE06+D3", "program": "our DFT code", "values": {"formation energy": -0.266}, "volume_above_measured_percent": -6.9, "vCPU_hours": 0.82, "longest_run": "Our DFT code, HSE06+D3 relaxation (6 atoms, 6×6×6 k-mesh, 6 steps): 53 s on 16 vCPUs (AMD EPYC)"}, {"method": "HSEsol", "program": "our DFT code", "values": {"formation energy": -0.276}, "volume_above_measured_percent": -5.9, "vCPU_hours": 0.91, "longest_run": "Our DFT code, HSEsol relaxation (6 atoms, 6×6×6 k-mesh, 6 steps): 77 s on 16 vCPUs (AMD EPYC)"}, {"method": "PBE0", "program": "our DFT code", "values": {"formation energy": -0.205}, "volume_above_measured_percent": -3.7, "vCPU_hours": 1.4, "longest_run": "Our DFT code, PBE0 relaxation (6 atoms, 6×6×6 k-mesh, 6 steps): 87 s on 16 vCPUs (Intel Xeon)", "notes_on_the_results": {"notes": ["Its formation energy is from fcc Ni (space group Fm-3m, antiferromagnetic in the lowest state that our search found in PBE0, unlike the real metal) and α-rhombohedral B (space group R-3m)."]}}, {"method": "r²SCAN0", "program": "our DFT code", "values": {"formation energy": -0.101}, "volume_above_measured_percent": -5.6, "vCPU_hours": 1.4, "longest_run": "Our DFT code, r²SCAN0 relaxation (6 atoms, 6×6×6 k-mesh, 8 steps): 2.4 min on 16 vCPUs (AMD EPYC)", "notes_on_the_results": {"notes": ["Its formation energy is from fcc Ni (space group Fm-3m, antiferromagnetic in the lowest state that our search found in r²SCAN0, unlike the real metal) and α-rhombohedral B (space group R-3m)."]}}, {"method": "r²SCANh", "program": "our DFT code", "values": {"formation energy": -0.263}, "volume_above_measured_percent": -4.2, "vCPU_hours": 1.4, "longest_run": "Our DFT code, r²SCANh relaxation (6 atoms, 6×6×6 k-mesh, 6 steps): 1.9 min on 16 vCPUs (Intel Xeon)"}], "the RPA": [{"method": "RPA", "program": "VASP 6.6.1", "structure_from": "r²SCAN", "uncertainty_of_the_calculation": {"formation energy": 0.04, "cohesive energy": 0.41}, "notes": ["The RPA's orbitals, r²SCAN's and not PBEsol's, were chosen here partly because they matched measured energies and volumes slightly better, in tests that may have included this crystal."], "values": {"formation energy": -0.22, "cohesive energy": 4.92}}]}, "without_a_value": [{"methods": ["PBE+U in our DFT code"], "why": "Our set-up doesn't run it: PBE+U's Hubbard U and elements' energies were fitted to oxides, and don't hold in an alloy."}, {"methods": ["SCAN in VASP"], "why": "Our set-up doesn't run it."}, {"methods": ["OFR2 in VASP"], "why": "Our set-up doesn't run it."}, {"methods": ["AFQMC on cohesion, on r²SCAN in our DFT code"], "why": "Our set-up doesn't run it: This set-up of AFQMC has no energy for a free atom of Ni."}, {"methods": ["diffusion Monte Carlo on cohesion, on r²SCAN in our DFT code"], "why": "Our set-up doesn't run it: As it's set up here, diffusion Monte Carlo takes only an insulator without moments, and this crystal isn't one."}]}